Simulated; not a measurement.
{"formula": "Hf3Cu", "space_group": "Pm-3n", "property": "plasma frequency and Fermi velocity", "method": {"name": "r²SCAN", "program": "The DFT code and BoltzTraP2 26.3.1", "known_error": "In our tests on 28 metals, its plasma frequencies missed the measured ones by 13% in the median and were mostly too high, most of all in the magnets Fe and FeSn, at 1.7 and 2.6 times the measured."}, "notes": ["BoltzTraP2 interpolated the bands from 60 irreducible k-points. The sums over the Fermi surface are at 300 K, without spin–orbit coupling. The plasma frequency is Drude's, unscreened. All electrons are taken to have one mean free path λ, which isn't calculated. Correlations that make electrons heavier are left out."], "caution": "The crystal's structure or ground state is in some doubt; see the notes after the results.", "values": {"plasma_frequency_eV": 4.05, "rms_fermi_velocity_1e5_m_per_s": 3.39, "resistivity_times_mean_free_path_1e-16_ohm_m2": 12.2}, "structure": {"cell": {"a": 5.364}, "sites": [["Hf", "6c", 0.25, 0, 0.5], ["Cu", "2a", 0, 0, 0]], "relaxed_in": "r²SCAN", "starting_structure": "a guess, made by putting other elements into a known structure and scaling its cell"}, "ground_state": {"method": "r²SCAN", "program": "dft", "energy_above_hull_meV_per_atom": 193, "magnetic_order": "none"}, "notes_on_the_results": {"notes": ["On their own k-mesh, these sums have 1.05 states per eV and atom at the Fermi level.", "The remaining notes are on the crystal's structure and ground state.", "Another structure of this formula, one from Alexandria in space group P4/mmm, lies 152 meV per atom below the crystal."]}, "run_times": {"this_property": ["r²SCAN single point with band energies, 2 runs (8 atoms, 500 k-points): 17 s (bands at 28 k-points) and 23 s (bands at 60 k-points) on 4 vCPUs (Intel Xeon).", "r²SCAN single point with band energies (8 atoms, 500 k-points, bands at 320 k-points): 18 s on 16 vCPUs (Intel Xeon).", "BoltzTraP2, band interpolation and Boltzmann transport, 2 runs (8 atoms, 7 bands): 3 s (28 irreducible k-points) and 4 s (60 irreducible k-points) on 4 vCPUs (Intel Xeon).", "Together these used 7.9 vCPU-minutes."]}}